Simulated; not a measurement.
{"formula": "Sc3IrPd2", "space_group": "Cmmm", "property": "relaxed structure and formation energy", "method": {"name": "r²SCAN", "program": "dft", "known_error": "On alloys and other crystals with few anions or none in our tests, it missed measured formation enthalpies by 0.05 eV per atom and volumes by 1.5% on average. Its competing phases and elements may have used any of our builds. Put on one zero, their energies agreed within 0.13 meV per atom in nine of ten, but about one magnetic run in fifty ended in another state."}, "notes": ["A learned potential took the relaxation's first steps, and DFT finished it. No distortion of lower symmetry was looked for, except any that an order of spins or orbitals brings, so the crystal may be unstable against one.", "The values with spin–orbit coupling rest on a further run, with no atom moved. All the others leave it out.", "The hull is built from a list of measured and predicted phases of these elements, in the same method. Most of those were relaxed by a learned potential and then loosely by DFT, which in a few left the potential's cell as it was.", "In our tests the cohesive energies of 22 transition metals missed by 0.4 eV per atom on average, and a compound carries its elements' errors in proportion.", "The states at the Fermi level are averaged over about 0.1 eV.", "A label such as Sc1 counts that element's sites, in the structure's order.", "The formation energy is relative to hcp Sc (ferromagnetic in r²SCAN, unlike the real metal; the moments lower that metal by about 40 meV per Sc atom), fcc Ir and fcc Pd (ferromagnetic in r²SCAN, unlike the real metal; the moments lower that metal by about 10 meV per Pd atom)."], "structure": {"cell": {"a": 4.613, "b": 13.837, "c": 6.552}, "sites": [["Sc", "4k", 0, 0, 0.2454], ["Sc", "8n", 0, 0.3311, 0.2432], ["Ir", "4i", 0, 0.1654, 0], ["Pd", "2b", 0.5, 0, 0], ["Pd", "2c", 0.5, 0, 0.5], ["Pd", "4j", 0, 0.1665, 0.5]], "relaxed_in": "r²SCAN", "before_relaxation": {"source": "a calculated one from the Alexandria database", "space_group": "Cmmm", "cell": {"a": 4.65, "b": 13.942, "c": 6.555}, "sites": [["Sc", "4k", 0, 0, 0.2452], ["Sc", "8n", 0, 0.3308, 0.243], ["Ir", "4i", 0, 0.1653, 0], ["Pd", "2b", 0.5, 0, 0], ["Pd", "2c", 0.5, 0, 0.5], ["Pd", "4j", 0, 0.166, 0.5]]}}, "values": {"formation_energy_eV_per_atom": -0.988, "energy_above_hull_meV_per_atom": 8, "cohesive_energy_eV_per_atom": 5.56, "band_gap_eV": 0.0, "states_at_fermi_level_per_eV_per_atom": 0.55, "unenhanced_sommerfeld_coefficient_mJ_per_K2_per_mol_of_atoms": 1.29, "density_g_per_cm3": 8.57, "volume_Å3_per_atom": 17.43, "magnetic_order": "none", "formation_energy_with_spin_orbit_eV_per_atom": -0.979, "band_gap_with_spin_orbit_eV": 0.0, "states_at_fermi_level_with_spin_orbit_per_eV_per_atom": 0.55, "dimensions_of_bonding": 3, "is_polar": false, "nearest_neighbours_Å": {"Sc–Ir": 2.79, "Sc–Pd": 2.81}, "neighbours": {"Sc1": "2 Ir at 2.80 Å, 6 Pd (2 at 2.81, 2 at 2.84 and 2 at 2.85 Å) and 6 Sc (1 at 3.22, 4 at 3.28 and 1 at 3.34 Å)", "Sc2": "3 Ir (1 at 2.79 and 2 at 2.80 Å), 5 Pd (2 at 2.83, 2 at 2.86 and 1 at 2.88 Å) and 6 Sc at 3.19 to 3.37 Å", "Ir": "8 Sc (2 at 2.79 and 6 at 2.80 Å), 4 Pd (2 at 3.25 and 2 at 3.28 Å) and 2 Ir at 3.29 Å", "Pd1": "8 Sc (4 at 2.81 and 4 at 2.83 Å), 4 Ir at 3.25 Å and 2 Pd at 3.28 Å", "Pd2": "8 Sc (4 at 2.85 and 4 at 2.88 Å) and 6 Pd (4 at 3.26 and 2 at 3.28 Å)", "Pd3": "8 Sc (2 at 2.83, 2 at 2.84 and 4 at 2.86 Å), 4 Pd at 3.26 Å and 2 Ir at 3.28 Å"}, "lowest_mixture_of_other_formulas": [{"formula": "Sc2IrPd", "space_group": "Fm-3m", "share_of_atoms": 0.667, "formation_energy_eV_per_atom": -1.041, "structure_is_from": "the Materials Project"}, {"formula": "ScPd", "space_group": "Pm-3m", "share_of_atoms": 0.333, "formation_energy_eV_per_atom": -0.908, "structure_is_from": "the Materials Project"}], "energy_above_that_mixture_meV_per_atom": 8}, "notes_on_the_results": {"notes": ["Another structure of this formula, one built by analogy with a form of IrPd₂Be₃, in space group P4/mmm, lies 5 meV per atom above the crystal, which counts as a tie, and has nearly the same volume.", "No lower state came from starting with parallel or opposed spins."]}, "run_times": {"relaxation_and_ground_state": ["The learned potential PET-MAD, first guess at the structure, which DFT may not use (12 atoms): 12 s on 4 vCPUs (AMD EPYC).", "r²SCAN single point, 6 runs (12 atoms): from 20 s (160 k-points, light settings) to 71 s (160 k-points, spin-polarised, light settings) on 4 vCPUs, summing to 4.0 min.", "r²SCAN single point, 5 runs: from 9 s (12 atoms, 432 k-points) to 32 s (24 atoms, 80 k-points, spin-polarised, light settings) on 16 vCPUs (AMD EPYC), summing to 96 s.", "r²SCAN relaxation, 2 runs (12 atoms, 5 steps): 11 s (200 k-points) and 18 s (432 k-points) on 16 vCPUs (AMD EPYC).", "r²SCAN single point with band energies (12 atoms, 192 k-points, bands at 188 k-points): 12 s on 16 vCPUs (AMD EPYC).", "r²SCAN single point with density of states (12 atoms, 135 k-points, 1,080-point k-mesh for the density of states): 11 s on 16 vCPUs (AMD EPYC).", "r²SCAN+SOC single point with density of states (12 atoms, 135 k-points, 1,080-point k-mesh for the density of states): 46 s on 16 vCPUs (AMD EPYC).", "Together these used 68 vCPU-minutes."]}}